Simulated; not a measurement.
{"formula": "Y4RuAl", "space_group": "C2/c", "property": "magnetic ground state among collinear orders", "method": {"name": "r²SCAN", "program": "dft", "known_error": "On metals with no moment on V to Ni or in an f shell in our tests, it told rightly whether a magnet has a net moment or is an antiferromagnet in 4 of 7, gave moments to 7 of 18 that have no magnetic order, and made weak magnets' moments several times too large. Its competing phases and elements may have used any of our builds. Put on one zero, their energies agreed within 0.13 meV per atom in nine of ten, but about one magnetic run in fifty ended in another state."}, "notes": ["The moments are spins alone, and a site's is that within a sphere whose radius is about 0.4 of its atom's shortest bond.", "A label such as Y1 counts that element's sites, in the structure's order."], "caution": "Some of these results are doubtful; see the notes after them.", "values": {"magnetic_order": "ferromagnetic", "kind_of_order_is_decided_in_this_method": false, "net_moment_μB_per_formula_unit": 0.35, "magnetisation_T": 0.025, "site_moments_μB": {"Y1": 0.03}, "spin_polarisation_at_fermi_level_percent": -2}, "structure": {"cell": {"a": 8.908, "b": 13.271, "c": 6.167, "beta": 117.23}, "sites": [["Y", "8f", 0.1157, 0.174, 0.0774], ["Y", "8f", 0.2155, 0.4318, 0.3228], ["Ru", "4e", 0, 0.0007, 0.25], ["Al", "4e", 0, 0.6294, 0.25]], "relaxed_in": "r²SCAN", "starting_structure": "a calculated one from the Alexandria database"}, "ground_state": {"method": "r²SCAN", "program": "dft", "energy_above_hull_meV_per_atom": 60}, "notes_on_the_results": {"notes": ["The polarisation is averaged over about 0.1 eV, and is negative since it favours the minority spin.", "The magnetic order is undecided, since a rougher run with opposed spins, which are slight within the atomic spheres, ended near or below parallel spins and wasn't followed up. The values are for the lowest of the other states. DFT often gives a metal weak moments that the real one lacks, so this one's may not be real.", "No state is clearly lower than this one, of those found from nine collinear starts. One rougher run, whose opposed spins are slight within the atomic spheres, ended 0.9 meV per Y below parallel spins, and isn't counted among the other states."]}}